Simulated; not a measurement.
{"formula": "Sr2CrSbO6", "space_group": "C2/m", "property": "shifts of the vibrations at Γ with pressure", "method": {"name": "harmonic modes at Γ, from force constants by displacements in r²SCAN+U, in cells with 2% less and more volume, with the shape and atoms relaxed, in the same magnetic order", "program": "The DFT code, with our own scripts for the modes and their slopes", "known_error": "We haven't tested a magnet's slopes against measurement, but in 14 insulators without moments, half of 62 measured slopes, all under 10 cm⁻¹ per GPa, were met within 0.4."}, "notes": ["A Grüneisen parameter is −d ln ν/d ln V, and a slope is that times the frequency over the bulk modulus, both at zero pressure and 0 K.", "In our tests, two codes' Grüneisen parameters differed by up to 0.15 for lines above 170 cm⁻¹, and mostly by up to 0.4 for those from 90 to 150, and none under 90 was compared. For a line near 90 cm⁻¹ that pressure softens fast, they were −5.9 and −4.4.", "Polar modes are taken at their transverse frequencies.", "The magnetic order lowers the symmetry, and so splits some lines. Their means are given.", "The cell's angles change too, so the axes' changes needn't add up to the volume's.", "Wavevectors q are in the reciprocal axes of the conventional cell.", "The values leave out spin–orbit coupling.", "The remaining notes are on the crystal's structure and ground state.", "In our tests on oxides, the gap in r²SCAN with a U missed measured ones by 0.5 eV on average, and was about as often too wide as too narrow.", "r²SCAN+U can choose the wrong magnetic order, or give one to a crystal that really has none."], "caution": "Some of these results are doubtful; see the notes after them.", "structure": {"cell": {"a": 9.649, "b": 5.564, "c": 5.608, "beta": 125.55}, "sites": [["Sr", "4i", 0.2503, 0, 0.7477], ["Cr", "2a", 0, 0, 0], ["Sb", "2d", 0, 0.5, 0.5], ["O", "4i", 0.2514, 0, 0.1993], ["O", "8j", 0.0275, 0.251, 0.2793]], "relaxed_in": "r²SCAN+U (U = 1 eV on Cr)", "starting_structure": "a calculated one from the Materials Project"}, "values": {"highest_mode_slope_cm-1_per_GPa": 7.1, "highest_mode_gruneisen_parameter": 1.52, "least_gruneisen_parameter_of_modes_from_50_cm-1": 0.5, "modes": [{"frequency_cm-1": 55, "symmetry": "Bg", "allowed_in": "Raman", "gruneisen_parameter": 3.8, "slope_cm-1_per_GPa": 1.2, "kinetic_energy_and_motion": "O 100%"}, {"frequency_cm-1": 67, "symmetry": "Bg", "allowed_in": "Raman", "gruneisen_parameter": 0.5, "slope_cm-1_per_GPa": 0.2, "kinetic_energy_and_motion": "O 96%"}, {"frequency_cm-1": 142, "symmetry": "Bg", "allowed_in": "Raman", "gruneisen_parameter": 2.3, "slope_cm-1_per_GPa": 1.9, "kinetic_energy_and_motion": "Sr 95%"}, {"frequency_cm-1": 145, "symmetry": "Ag", "allowed_in": "Raman", "gruneisen_parameter": 2.2, "slope_cm-1_per_GPa": 1.8, "kinetic_energy_and_motion": "Sr 100%"}, {"frequency_cm-1": 147, "symmetry": "Au", "allowed_in": "infrared", "gruneisen_parameter": 3.0, "slope_cm-1_per_GPa": 2.5, "kinetic_energy_and_motion": "Sr 59%, O 21%"}, {"frequency_cm-1": 148, "symmetry": "Ag", "allowed_in": "Raman", "gruneisen_parameter": 2.0, "slope_cm-1_per_GPa": 1.8, "kinetic_energy_and_motion": "Sr 75%, O 25%"}, {"frequency_cm-1": 154, "symmetry": "Bu", "allowed_in": "infrared", "gruneisen_parameter": 2.5, "slope_cm-1_per_GPa": 2.3, "kinetic_energy_and_motion": "Sr 60%, Sb 17%, O 16%"}, {"frequency_cm-1": 172, "symmetry": "Bu", "allowed_in": "infrared", "gruneisen_parameter": 2.23, "slope_cm-1_per_GPa": 2.2, "kinetic_energy_and_motion": "Sr 60%, Sb 20%"}, {"frequency_cm-1": 188, "symmetry": "Ag", "allowed_in": "Raman", "gruneisen_parameter": 1.49, "slope_cm-1_per_GPa": 1.6, "kinetic_energy_and_motion": "O 75%, Sr 25%"}, {"frequency_cm-1": 247, "symmetry": "Au", "allowed_in": "infrared", "gruneisen_parameter": 0.98, "slope_cm-1_per_GPa": 1.4, "kinetic_energy_and_motion": "O 96%"}, {"frequency_cm-1": 271, "symmetry": "Au", "allowed_in": "infrared", "gruneisen_parameter": 0.98, "slope_cm-1_per_GPa": 1.6, "kinetic_energy_and_motion": "O 99%"}, {"frequency_cm-1": 295, "symmetry": "Bu", "allowed_in": "infrared", "gruneisen_parameter": 1.22, "slope_cm-1_per_GPa": 2.1, "kinetic_energy_and_motion": "O 85%"}, {"frequency_cm-1": 296, "symmetry": "Au", "allowed_in": "infrared", "gruneisen_parameter": 0.94, "slope_cm-1_per_GPa": 1.6, "kinetic_energy_and_motion": "O 67%, Sb 18%"}, {"frequency_cm-1": 303, "symmetry": "Bu", "allowed_in": "infrared", "gruneisen_parameter": 1.04, "slope_cm-1_per_GPa": 1.8, "kinetic_energy_and_motion": "O 60%, Sb 21%, Cr 19%"}, {"frequency_cm-1": 324, "symmetry": "Bu", "allowed_in": "infrared", "gruneisen_parameter": 1.19, "slope_cm-1_per_GPa": 2.3, "kinetic_energy_and_motion": "O 60%, Cr 26%"}, {"frequency_cm-1": 352, "symmetry": "Au", "allowed_in": "infrared", "gruneisen_parameter": 1.45, "slope_cm-1_per_GPa": 3.0, "kinetic_energy_and_motion": "Cr 66%, Sb 33%"}, {"frequency_cm-1": 358, "symmetry": "Bu", "allowed_in": "infrared", "gruneisen_parameter": 1.48, "slope_cm-1_per_GPa": 3.1, "kinetic_energy_and_motion": "Cr 60%, Sb 31%"}, {"frequency_cm-1": 365, "symmetry": "Bu", "allowed_in": "infrared", "gruneisen_parameter": 1.62, "slope_cm-1_per_GPa": 3.5, "kinetic_energy_and_motion": "Cr 48%, Sb 26%, O 26%"}, {"frequency_cm-1": 388, "symmetry": "Bg", "allowed_in": "Raman", "gruneisen_parameter": 0.79, "slope_cm-1_per_GPa": 1.8, "kinetic_energy_and_motion": "O 99%"}, {"frequency_cm-1": 396, "symmetry": "Ag", "allowed_in": "Raman", "gruneisen_parameter": 0.87, "slope_cm-1_per_GPa": 2.0, "kinetic_energy_and_motion": "O 100%"}, {"frequency_cm-1": 418, "symmetry": "Ag", "allowed_in": "Raman", "gruneisen_parameter": 0.96, "slope_cm-1_per_GPa": 2.4, "kinetic_energy_and_motion": "O 100%"}, {"frequency_cm-1": 588, "symmetry": "Bg", "allowed_in": "Raman", "gruneisen_parameter": 2.27, "slope_cm-1_per_GPa": 7.8, "kinetic_energy_and_motion": "O 100%; stretches Sb–O and Cr–O"}, {"frequency_cm-1": 592, "symmetry": "Ag", "allowed_in": "Raman", "gruneisen_parameter": 2.3, "slope_cm-1_per_GPa": 8.0, "kinetic_energy_and_motion": "O 100%; stretches Sb–O and Cr–O"}, {"frequency_cm-1": 633, "symmetry": "Au", "allowed_in": "infrared", "gruneisen_parameter": 2.13, "slope_cm-1_per_GPa": 7.9, "kinetic_energy_and_motion": "O 93%; stretches Sb–O and Cr–O"}, {"frequency_cm-1": 642, "symmetry": "Bu", "allowed_in": "infrared", "gruneisen_parameter": 2.16, "slope_cm-1_per_GPa": 8.1, "kinetic_energy_and_motion": "O 93%; stretches Sb–O and Cr–O"}, {"frequency_cm-1": 648, "symmetry": "Bu", "allowed_in": "infrared", "gruneisen_parameter": 2.07, "slope_cm-1_per_GPa": 7.9, "kinetic_energy_and_motion": "O 94%; stretches Sb–O and Cr–O"}, {"frequency_cm-1": 795, "symmetry": "Ag", "allowed_in": "Raman", "gruneisen_parameter": 1.52, "slope_cm-1_per_GPa": 7.1, "kinetic_energy_and_motion": "O 100%; stretches Sb–O and Cr–O"}], "bulk_modulus_GPa": 171, "percent_change_of_axes_for_1_percent_of_volume": {"a": 0.33, "b": 0.35, "c": 0.3}}, "ground_state": {"method": "r²SCAN+U", "program": "dft", "energy_above_hull_meV_per_atom": 0, "magnetic_order": "antiferromagnetic"}, "notes_on_the_results": {"notes": ["Its harmonic spectrum, by frozen waves, has a mode of 20i cm⁻¹ at the zone-boundary point q = (1, 0, 0), so the crystal may distort at 0 K, and all of this is for the undistorted structure."]}, "run_times": {"this_property": ["r²SCAN+U relaxation in a fixed cell, 9 runs (20 atoms, 150 k-points, spin-polarised): from 27 s (1 step) to 97 s (5 steps) on 16 vCPUs, summing to 7.0 min.", "r²SCAN+U finite-difference Γ-point phonons with their ground state, 3 runs (20 atoms, 64 k-points, spin-polarised): 5.1 to 9.6 min each on 16 vCPUs (AMD EPYC), summing to 20 min.", "Together these used 7.2 vCPU-hours."]}}